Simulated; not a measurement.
{"title": "A matched pair for the selective deposition of Ru: Ru(acac)₂(CO)₂, with Hacac as the inhibitor, on Ru(0001) and on SiO₂", "precursor": "Ru(acac)₂(CO)₂ [bis(acetylacetonato)dicarbonylruthenium]", "inhibitor": "Hacac [acetylacetone (enol)]", "co-reactant": "H₂ [hydrogen]", "series": ["Selective deposition: each precursor, after Hacac [acetylacetone (enol)], on two surfaces. The first is bare Ru(0001), and the second is amorphous SiO₂ with 4.1 OH per nm²", "Selective deposition: Ru(acac)₂(CO)₂ [bis(acetylacetonato)dicarbonylruthenium], after each inhibitor, on two surfaces. The first is bare Ru(0001), and the second is amorphous SiO₂ with 4.1 OH per nm²"], "method": "Plane-wave PAW DFT, on periodic slabs. Learned potentials quenched any glass and proposed the poses and paths, and r²SCAN+rVV10 refined the lowest, so it gives the structures, bond lengths and charges. The other functionals' energies are single points on those structures, with hybrids only where the slab has a gap. A lower pose or path may exist, and only a few sorts of first reaction were searched. On a layer those were up to three sorts at what is left of the surface, and one attack on the inhibitor.", "known_errors": "Such calculations failed our test of whether they predict a measured selectivity. A kinetic rule, which we fixed beforehand, turned their energies into a call of growth on one surface, on the other, or with no selectivity. It was right for 22 of 50 published cases (44%), where always saying “no selectivity” is right for 25. Of the 25 selective cases it got 6 and had 3 backwards, and it called 9 of the other 25 selective. Where all the functionals agreed it was right for 19 of 38. On 24 further cases it got 11, as does that same guess. This tests the slabs, the energies and that rule together, and says nothing of any one energy's accuracy. The simpler comparisons of rates that are given here weren't tested themselves, and neither they nor the methods' agreement should be read as a forecast of whether or where a film grows. Each surface is one small, ideal patch, which is taken to stay as it is. A rate is that of the most reactive site that was found, however scarce, so a face with few such sites can seem as reactive as one with many. Steps, grain boundaries, dirt, later reactions, the precursor's decomposition in the gas and the growth of nuclei are left out, so a ratio of first steps' rates isn't a film's selectivity. This method's transition states missed our check against measurements: r²SCAN+rVV10 put 18 of 19, mostly of small molecules on silicon and metals, lower against the gas than experiments do, and was off by 0.38 eV on average (76% of their mean size, or 3.7 decades in a rate at 250 °C), and rev-vdW-DF2 by 0.30 eV (59%). A second check judged r²SCAN+rVV10's mean errors by pass marks that we fixed beforehand. Its measurements are mostly of small molecules, and its desorptions mostly of weakly bound ones, near 200 K. The 55 free-energy barriers to desorption from metals were 22% off, mostly too high, which passes, but is no better than guessing one value for all (rev-vdW-DF2 was 30% off, mostly too low, and misses). Without Au and Ag r²SCAN+rVV10's error is 32%, which would miss. The 31 on bare oxides and graphite were 18% off, which passes (rev-vdW-DF2 was 29% off, and misses). The 20 prefactors of desorption were 1.5 decades off, mostly too high, which only just passes, but is no better than guessing one value for all. The 16 free-energy barriers to a first reaction on metals were 26% off, mostly too low, which misses (rev-vdW-DF2 was 26% off, mostly too low, and misses). The 14 free-energy barriers to a layer's decomposition on metals were 51% off, mostly too high, which misses, and is no better than guessing one value for all (rev-vdW-DF2 was 50% off, and misses). The worst was four times too high, in a perfect layer that left its fragments no free site, and 3 more layers gave no value. The 10 chances that a precursor reacts at a collision were 4.2 decades off, too high in 8, which misses, and is no better than guessing one value for all (rev-vdW-DF2 was 4.0 decades off, too high in 8, and misses). About half of those references are our estimates from the dose that saturates a face, whereas the calculation is for its best site. The 12 chances that H₂ or CH₄ reacts at a collision with a metal were 1.6 decades off, too high in 12, which passes (rev-vdW-DF2 was 1.0 decades off, too high in 10, and passes). The 43 full layers' densities were 27% off, which misses. On metals the outcome was right for 42 of 43 molecules that react on heating, and 18 of 27 that leave whole, which misses. Another 5 of its slowest cases hadn't ended. No rate was checked for a precursor of Mo, Ru or Hf, on a native oxide, or for any precursor on a layer. The SiO₂ slab isn't in its lowest form. The values here count from the slab as it was prepared, unless they say otherwise.", "definitions": "Energies are electronic ones, in eV, with no zero-point term. A binding energy, a top and a reaction energy count from the surface and the molecule apart, and are negative where they lie lower. A reaction's top is its highest saddle, or what stands in for one, and its products may lie higher still. Its barrier is that top above the whole molecule's bound state, as it's given. No barrier was searched between that state and the gas or a path's start, so the desorption barrier is taken as the binding's size. A reaction's values are those of the site where its path was followed, and its product may lie lower at another. A table of the fastest reaction's rates takes each method's own fastest at each temperature. But on a layer each reaction's way in from the gas was followed too, and gives the top where it's the harder step. A layer's loss counts from the intact layer, with any co-reactant apart. It's that of one of the better-held molecules, so a weaker one may go sooner, and the last ones later. A method that has no value for it is given r²SCAN+rVV10's in the fates. Those and the uptakes are a freshly dosed layer's, before any co-reactant. A star marks what is bound to the surface, and ·H a molecule or ligand that has taken up a hydrogen.", "rates": {"about": "Rates are by transition-state theory, from each named method's energies on r²SCAN+rVV10's structures, with a value for each temperature. The spread is the range of the methods' logarithms. rev-vdW-DF2 and optB88-vdW are close kin, so their agreement shows little. Gases are ideal, with their translation, rigid rotation, symmetry number and spin. Calculated vibrations are r²SCAN+rVV10's harmonic ones, of the whole molecule and of the surface's light atoms that it engages. A small imaginary one counts as real, and any under 50 cm⁻¹ is raised to that. Estimated vibrations come from a rule of ours, which turns a gas's rigid motions into soft vibrations and is fitted to calculated ones, so their prefactors are only typical ones. On 919 calculated states, most of them outside that fit, it misses the free energy's thermal part by 12% on average (about 13-fold in a rate at 280 °C), and by far more with bulky ligands, so it's shifted to match a like calculated state where there is one. For a bulky precursor that is bonded or reacting on an insulator's layer, that shift instead comes from fits of ours to how tightly its structure is held, made on about 4,000 calculated states. With each face left out in turn, they miss those states' thermal part by 5% on average (about threefold in a rate at 250 °C). They're less sure in the most crowded states, and at a top that is no saddle. On a conductor's layer the same fits are used, and are less sure, since they were made on insulators. They're corrected there by half of their mean miss on the clean face, for that precursor or else for others. Every site is taken to cover 0.2 nm², to match the calculated one, to ignore its neighbours and to trap each molecule that strikes it while it's empty. Desorption follows from that by detailed balance. “At once” marks a constant over kT/h, about 10¹³ s⁻¹, where this theory fails and no spread is given. A reaction's rate is how fast an unreacted site is converted for good, if that were its only reaction. A product can fall back until its by-product leaves, or until a further step uses it up, which is assumed to take a second. Only the time that a site spends unreacted is counted, so a rate can exceed that step's. A layer's group that leaves as a molecule counts as lost only once it's in the gas. An H atom that splits off an arriving molecule on a metal is assumed not to return. The rate includes the wait for a molecule, so it can't exceed the collisions, and methods that all reach that limit may still differ on the barrier. Tunnelling, other conformers and a weakly bound molecule's free gliding are left out, so the spread isn't the whole error. These are single steps on an ideal face, and not rates of growth.", "celsius": [150, 250, 350], "pressures_Pa": {"precursor": 10, "inhibitor": 100, "co-reactant": 100}}, "surfaces": {"Ru(0001)": {"is": "bare Ru(0001)", "work_function_eV": {"r²SCAN+rVV10": 5.14}}, "SiO₂": {"is": "amorphous SiO₂ with 4.1 OH per nm²", "note": "This is one patch of 1.5 nm² of one glass, whose sites differ from each other and from other patches'. It has strained small rings, and hollows about 5 Å deep.", "slab's_band_edges_from_the_vacuum_eV": {"r²SCAN+rVV10": {"highest_filled": -8.15, "lowest_empty": -1.93}, "HSE06-D3(BJ)": {"highest_filled": -9.09, "lowest_empty": -1.75}}}}, "precursor_on_the_clean_surfaces": {"Ru(0001)": {"cell": "1.57 nm², 100 atoms before the gas, 3×3 k-points and 540 eV", "doubts": ["Some of these results are doubtful; see the notes after them."], "whole_molecule": {"held_by": "5 bonds between its C and the face's Ru, 3 bonds between its Ru and the face's Ru and 4 bonds between its O and the face's Ru", "shortest_distances_Å": {"its C to the face's Ru": 2.04, "its Ru to the face's Ru": 2.56, "its O to the face's Ru": 2.09}, "its_most_stretched_bond": "Ru–O, by 116%", "bader_charge_of_the_bound_molecule_e": -1.45, "binding_energy_eV": {"r²SCAN+rVV10": -4.32, "rev-vdW-DF2": -3.51, "optB88-vdW": -3.38, "spread": "0.94 eV (22%)"}, "vibrations": "calculated", "desorption": {"log10_prefactor_per_second_at_250_C": 20.9, "log10_rate_constant_per_second": {"r²SCAN+rVV10": [-31.3, -21.3, -14.5], "rev-vdW-DF2": [-21.7, -13.5, -8.0], "optB88-vdW": [-20.1, -12.2, -6.9], "spread": [11.2, 9.1, 7.6]}}}, "fastest_reaction_by_r²SCAN+rVV10_at_250_C": {"equation": "Ru(acac)₂(CO)₂ → C₁₂H₁₃O₆Ru* + H*, by C–H scission", "doubts": ["Some of these results are doubtful; see the notes after them."], "sort": "scission of one of its C–H bonds", "lengths_at_its_top_Å": {"C–H, parting": 1.4}, "bader_charge_of_the_gas's_atoms_at_its_end_e": -1.39, "reaction_energy_eV": {"r²SCAN+rVV10": -4.4, "rev-vdW-DF2": -3.51, "optB88-vdW": -3.37, "spread": "1.03 eV (23%)"}, "vibrations": "calculated and estimated", "log10_prefactor_per_second_at_250_C": 12.0, "notes_on_the_results": {"doubts": ["By r²SCAN+rVV10 at 250 °C its H could return within a second, so its rate holds only if that H is carried off.", "Its reaction energy is that of a lower form of the product, to which no way was calculated."]}}, "other_reactions": [{"equation": "Ru(acac)₂(CO)₂ → Ru(acac)₂(CO)* + CO*", "doubts": ["Some of these results are doubtful; see the notes after them."], "r²SCAN+rVV10": {"reaction_energy_eV": -4.27}, "notes_on_the_results": {"doubts": ["At 250 °C its product mostly falls back.", "Its reaction energy is that of a lower form of the product, to which no way was calculated."]}}, {"equation": "Ru(acac)₂(CO)₂ → Ru(acac)(CO)₂* + acac*", "doubts": ["Some of these results are doubtful; see the notes after them."], "r²SCAN+rVV10": {"reaction_energy_eV": -4.32}, "notes_on_the_results": {"doubts": ["At 250 °C its product mostly falls back.", "One of its bonds parts where no saddle was located, so its saddle is that of another stage.", "On its path the molecule comes near its periodic image, so the values include that contact.", "Its reaction energy is that of a lower form of the product, to which no way was calculated."]}}], "notes_on_the_results": {"doubts": ["The bound molecule has a bond far longer than in the gas (Ru–O, by 116%), so it's only loosely called whole. Its binding, and the barriers that count from it, are those of a molecule that has already opened or partly come apart."]}}, "SiO₂": {"cell": "1.45 nm², 101 atoms before the gas, 1×1 k-points and 540 eV", "doubts": ["Some of these results are doubtful; see the notes after them."], "whole_molecule": {"held_by": "2 hydrogen bonds between its O and the face's H", "shortest_distances_Å": {"its O to the face's H": 1.76}, "bader_charge_of_the_bound_molecule_e": 0.08, "binding_energy_eV": {"r²SCAN+rVV10": -1.33, "rev-vdW-DF2": -1.21, "optB88-vdW": -1.55, "HSE06-D3(BJ)": -1.38, "ωB97M-V": -1.39, "spread": "0.34 eV (26%)"}, "vibrations": "calculated", "desorption": {"log10_prefactor_per_second_at_250_C": 20.5, "log10_rate_constant_per_second": {"r²SCAN+rVV10": [5.7, 8.6, 10.5], "rev-vdW-DF2": [7.1, 9.7, 11.4], "optB88-vdW": [3.1, 6.4, 8.7], "HSE06-D3(BJ)": [5.1, 8.1, 10.0], "ωB97M-V": [5.0, 8.0, 10.0], "spread": [4.0, 3.3, 2.7]}}}, "fastest_reaction_by_r²SCAN+rVV10_at_250_C": {"equation": "O–H* + Ru(acac)₂(CO)₂ → O–Ru(acac)(CO)₂* + Hacac", "doubts": ["Its top is the highest structure on the lowest way through all that DFT's search calculated, and may be no true saddle.", "Its rate, and any one energy for its whole equation, let the by-product leave as the product takes its settled form, which has more bonds to the face. No barrier to that was searched for, so the rate is an upper limit.", "Some of these results are doubtful; see the notes after them."], "sort": "exchange of its acac with the face's O–H", "lengths_at_its_top_Å": {"O–H, parting": 1.04, "H–O, forming": 1.41, "Ru–O, forming": 2.68}, "reaction_energy_with_the_by_product_in_the_gas_eV": {"r²SCAN+rVV10": 0.19, "rev-vdW-DF2": 0.26, "optB88-vdW": 0.15, "HSE06-D3(BJ)": 0.15, "ωB97M-V": 0.14, "spread": "0.12 eV (63%)"}, "vibrations": "calculated", "log10_prefactor_per_second_at_250_C": 12.5, "notes_on_the_results": {"doubts": ["An approximate top stands in for its transition state, so its rate is rough.", "On its path the molecule comes near its periodic image, so the values include that contact."]}}, "other_reactions": [{"equation": "Ru(acac)₂(CO)₂ → Ru(acac)₂(CO)* + CO", "r²SCAN+rVV10": {"reaction_energy_with_the_by_product_in_the_gas_eV": 0.46}}], "notes_on_the_results": {"doubts": ["D3's coefficients for Ru switch near these structures, by a step of about 0.09 eV for each such atom, so HSE06-D3(BJ)'s values are less sure."]}}}, "inhibitor_on_the_clean_surfaces": {"Ru(0001)": {"cell": "1.01 nm², 64 atoms before the gas, 3×3 k-points and 540 eV", "whole_molecule": {"held_by": "4 bonds between its C and the face's Ru, 2 bonds between its O and the face's Ru and 1 bond between its H and the face's Ru", "shortest_distances_Å": {"its C to the face's Ru": 2.18, "its O to the face's Ru": 2.11, "its H to the face's Ru": 1.83}, "its_most_stretched_bond": "C–H, by 9%", "bader_charge_of_the_bound_molecule_e": -0.6, "binding_energy_eV": {"r²SCAN+rVV10": -2.17, "rev-vdW-DF2": -1.67, "optB88-vdW": -1.52, "spread": "0.65 eV (30%)"}, "vibrations": "calculated", "desorption": {"log10_prefactor_per_second_at_250_C": 20.0, "log10_rate_constant_per_second": {"r²SCAN+rVV10": [-6.1, -1.1, 2.3], "rev-vdW-DF2": [-0.2, 3.7, 6.3], "optB88-vdW": [1.5, 5.1, 7.5], "spread": [7.6, 6.2, 5.2]}}}, "fastest_reaction_by_r²SCAN+rVV10_at_250_C": {"equation": "Hacac → C₅H₇O₂* + H*, by C–H scission", "doubts": ["Some of these results are doubtful; see the notes after them."], "sort": "scission of one of its C–H bonds", "lengths_at_its_top_Å": {"C–H, parting": 1.39}, "bader_charge_of_the_gas's_atoms_at_its_end_e": -1.01, "barrier_eV": {"r²SCAN+rVV10": 0.03, "rev-vdW-DF2": 0.03, "optB88-vdW": 0.06, "spread": "0.03 eV"}, "vibrations": "calculated", "notes_on_the_results": {"doubts": ["Its reaction energy is that of a lower form of the product, to which no way was calculated."]}}, "log10_rate_of_the_fastest_reaction_per_site_per_second": {"r²SCAN+rVV10": [5.4, 5.4, 5.3], "rev-vdW-DF2": [5.4, 5.4, 5.3], "optB88-vdW": [5.4, 5.4, 5.3], "spread": [0.0, 0.0, 0.0]}, "other_reactions": [{"equation": "Hacac → acac* + H*, by O–H scission", "doubts": ["Some of these results are doubtful; see the notes after them."], "notes_on_the_results": {"doubts": ["Its reaction energy is that of a lower form of the product, to which no way was calculated."]}}]}, "SiO₂": {"cell": "1.45 nm², 101 atoms before the gas, 1×1 k-points and 540 eV", "whole_molecule": {"held_by": "1 hydrogen bond between its O and the face's H", "shortest_distances_Å": {"its O to the face's H": 1.67}, "bader_charge_of_the_bound_molecule_e": 0.05, "binding_energy_eV": {"r²SCAN+rVV10": -1.15, "rev-vdW-DF2": -1.07, "optB88-vdW": -1.32, "HSE06-D3(BJ)": -1.18, "ωB97M-V": -1.15, "spread": "0.25 eV (22%)"}, "vibrations": "calculated", "desorption": {"log10_prefactor_per_second_at_250_C": 18.1, "log10_rate_constant_per_second": {"r²SCAN+rVV10": [5.5, 7.9, 9.5], "rev-vdW-DF2": [6.5, 8.7, 10.2], "optB88-vdW": [3.5, 6.3, 8.2], "HSE06-D3(BJ)": [5.1, 7.6, 9.3], "ωB97M-V": [5.5, 7.9, 9.6], "spread": [3.0, 2.4, 2.0]}}}, "fastest_reaction_by_r²SCAN+rVV10_at_250_C": {"equation": "OH* + Hacac → acac* + H₂O", "doubts": ["Some of these results are doubtful; see the notes after them."], "sort": "condensation of its O–H with the face's O–H group", "lengths_at_its_top_Å": {"O–H, parting": 1.37, "Si–O, parting": 1.82, "H–O, forming": 1.07, "Si–O, forming": 1.77}, "barrier_eV": {"r²SCAN+rVV10": 1.35, "rev-vdW-DF2": 1.36, "optB88-vdW": 1.5, "HSE06-D3(BJ)": 1.45, "ωB97M-V": 1.43, "spread": "0.15 eV (11%)"}, "desorption_barrier_of_the_by_product_eV": {"r²SCAN+rVV10": 0.53, "rev-vdW-DF2": 0.36, "optB88-vdW": 0.45, "HSE06-D3(BJ)": 0.33, "ωB97M-V": 0.49, "spread": "0.20 eV (38%)"}, "vibrations": "calculated", "log10_prefactor_per_second_at_250_C": 11.8, "notes_on_the_results": {"doubts": ["A stretch of its way has no located saddle, and a higher one may lie there."]}}, "log10_rate_of_the_fastest_reaction_per_site_per_second": {"r²SCAN+rVV10": [-4.3, -3.6, -3.2], "rev-vdW-DF2": [-5.4, -4.6, -4.0], "optB88-vdW": [-4.3, -3.5, -3.0], "HSE06-D3(BJ)": [-4.3, -4.2, -3.7], "ωB97M-V": [-4.2, -4.0, -3.8], "spread": [1.2, 1.1, 1.0]}, "other_reactions": [{"equation": "Hacac → acac* + H*, by O–H scission, opening one of the face's Si–O bonds", "notes_on_the_results": {"doubts": ["At 250 °C its product mostly falls back."]}}]}}, "inhibitor_layers": {"Ru(0001)": {"form": "a layer of C₅H₇O₂ from Hacac, held by C–Ru and O–Ru bonds (Hacac → C₅H₇O₂* + ½ H₂)", "molecules_in_the_cell": 4, "molecules_per_nm2": 2.5, "height_Å": 4.5, "bonds_to_the_face": {"C–Ru": {"for_each_molecule": 3.0, "mean_Å": 2.25}, "O–Ru": {"for_each_molecule": 1.8, "mean_Å": 2.17}}, "share_of_the_face_hidden_from_above": 0.89, "widest_opening_from_above_Å": 1.5, "widest_opening_with_one_missing_Å": 3.9, "energy_of_adding_the_first_eV": {"r²SCAN+rVV10": -2.35, "rev-vdW-DF2": -1.91, "optB88-vdW": -1.8, "spread": "0.55 eV (23%)"}}, "SiO₂": {"doubts": ["Some of these results are doubtful; see the notes after them."], "molecules_in_the_cell": 1, "molecules_per_nm2": 0.7, "height_Å": 4.3, "bonds_to_the_face": {"O–Si": {"for_each_molecule": 2.0, "mean_Å": 1.82}}, "hydrogen_bonds": {"the face's O–H to its O": {"for_each_molecule": 1.0, "mean_Å": 1.97}}, "share_of_the_face_hidden_from_above": 0.24, "widest_opening_from_above_Å": 8.0, "face's_protons_left_in_the_cell": {"O–H": 7}, "energy_of_adding_the_first_eV": {"r²SCAN+rVV10": -1.19, "rev-vdW-DF2": -1.0, "optB88-vdW": -1.19, "HSE06-D3(BJ)": -1.16, "ωB97M-V": -1.25, "spread": "0.25 eV (21%)"}, "notes_on_the_results": {"doubts": ["By r²SCAN+rVV10 this form wouldn't be taken up in 100 s at 100 Pa and then stay for a second, between 100 and 300 °C, so the layer may not form.", "The layer that we call full hides 24% of the face, not counting the face's own groups, and has an opening 8.0 Å wide. One more molecule can be added, and only our criterion on its energy stops the layer there."]}}}, "precursor_on_a_full_layer": {"Ru(0001)": {"cell": "1.57 nm², with 156 atoms in the slab and its layer, 2×2 k-points and a cutoff of 540 eV", "doubts": ["Some of these results are doubtful; see the notes after them."], "not_searched": ["The clean face's reaction Ru(acac)₂(CO)₂ → C₁₂H₁₃O₆Ru* + H*, by C–H scission wasn't searched here.", "The products of scission of its Ru–acac bond didn't keep their bonds as DFT relaxed them."], "whole_molecule": {"held_by": "bonding of its C to the face's Ru, bonding of its O to the face's Ru, bonding of its Ru to the face's Ru and hydrogen bonding of its O to an inhibitor's H", "shortest_distances_Å": {"its C to the face's Ru": 1.95}, "height_of_its_Ru_above_the_undisturbed_layer's_highest_heavy_atom_Å": -3.2, "bader_charge_of_the_bound_molecule_e": -1.42, "binding_energy_eV": {"r²SCAN+rVV10": -1.19, "rev-vdW-DF2": -0.65, "optB88-vdW": -0.92, "spread": "0.54 eV (45%)"}, "vibrations": "estimated", "desorption": {"log10_prefactor_per_second_at_250_C": 22.8, "log10_rate_constant_per_second": {"r²SCAN+rVV10": [8.9, 11.5, "at once"], "rev-vdW-DF2": ["at once", "at once", "at once"], "optB88-vdW": [12.1, "at once", "at once"]}}}, "fastest_reaction_by_r²SCAN+rVV10_at_250_C": {"equation": "[C₅H₆O₂]H* + Ru(acac)₂(CO)₂ → [C₅H₆O₂]Ru(acac)(CO)₂* + Hacac, where the inhibitor's group is in square brackets", "doubts": ["Some of these results are doubtful; see the notes after them."], "sort": "an attack at the inhibitor's own O–H", "lengths_at_its_top_Å": {"O–H, parting": 2.31, "H–O, forming": 0.97, "Ru–O, forming": 2.6}, "barrier_eV": {"r²SCAN+rVV10": 2.76, "rev-vdW-DF2": 2.3, "optB88-vdW": 2.0, "spread": "0.76 eV (28%)"}, "top_eV": {"r²SCAN+rVV10": 1.56, "rev-vdW-DF2": 1.64, "optB88-vdW": 1.08, "spread": "0.56 eV (36%)"}, "reaction_energy_with_the_by_product_in_the_gas_eV": {"r²SCAN+rVV10": 0.62, "rev-vdW-DF2": 0.6, "optB88-vdW": 0.25, "spread": "0.37 eV (60%)"}, "vibrations": "estimated", "log10_prefactor_per_second_at_250_C": 16.1, "notes_on_the_results": {"doubts": ["Its saddle wasn't followed down to the reactants and the products."]}}, "log10_rate_of_the_fastest_reaction_per_site_per_second": {"r²SCAN+rVV10": [-19.0, -17.8, -15.4], "rev-vdW-DF2": [-22.3, -18.6, -16.0], "optB88-vdW": [-15.6, -13.2, -11.5], "spread": [6.7, 5.4, 4.5]}, "other_reactions": [{"doubts": ["Some of these results are doubtful; see the notes after them."], "r²SCAN+rVV10": {"top_eV": 0.24, "reaction_energy_eV": 0.17}, "notes_on_the_results": {"doubts": ["Its top is a constrained structure, and no saddle.", "At 250 °C its product mostly falls back.", "Its top is a structure with its reacting bonds held near the proposed lengths, since DFT's own scan from there met no smooth crest (a tenth of such scans rose by over 0.2 eV and then fell).", "Other bonds changed too, or an inhibitor was pushed up, and the energies include that."]}}], "notes_on_the_results": {"doubts": ["The search moved inhibitors by up to 5.8 Å across the face, and the energies include that. No barrier to those moves was calculated, so the layer may block more than this shows."]}}, "SiO₂": "It wasn't calculated, since this layer isn't shown to stay at any of these temperatures, by any of the methods."}, "precursor_on_a_layer_with_one_molecule_missing": {"Ru(0001)": {"cell": "1.57 nm², with 142 atoms in the slab and its layer, 2×2 k-points and a cutoff of 540 eV", "not_searched": ["No further reaction was searched, since in the learned potential the precursor reacts freely with the face itself."], "whole_molecule": {"held_by": "bonding of its C to the face's Ru, bonding of its O to the face's Ru and bonding of its Ru to the face's Ru", "shortest_distances_Å": {"its O to the face's Ru": 2.21, "its C to the face's Ru": 1.92}, "height_of_its_Ru_above_the_undisturbed_layer's_highest_heavy_atom_Å": 0.0, "bader_charge_of_the_bound_molecule_e": -1.22, "binding_energy_eV": {"r²SCAN+rVV10": -1.99, "rev-vdW-DF2": -1.3, "optB88-vdW": -1.43, "spread": "0.69 eV (35%)"}, "vibrations": "estimated", "desorption": {"log10_prefactor_per_second_at_250_C": 21.7, "log10_rate_constant_per_second": {"r²SCAN+rVV10": [-1.7, 2.8, 5.8], "rev-vdW-DF2": [6.5, 9.4, 11.4], "optB88-vdW": [4.9, 8.1, 10.3], "spread": [8.2, 6.6, 5.6]}}}, "fastest_reaction_by_r²SCAN+rVV10_at_250_C": {"equation": "Ru(acac)₂(CO)₂ → Ru(acac)₂(CO)* + CO*", "doubts": ["Some of these results are doubtful; see the notes after them."], "sort": "scission of its Ru–CO bond", "lengths_at_its_top_Å": {"Ru–C, parting": 2.69}, "barrier_eV": {"r²SCAN+rVV10": 0.41, "rev-vdW-DF2": 0.38, "optB88-vdW": 0.42, "spread": "0.04 eV (10%)"}, "top_eV": {"r²SCAN+rVV10": -1.57, "rev-vdW-DF2": -0.92, "optB88-vdW": -1.02, "spread": "0.65 eV (41%)"}, "reaction_energy_eV": {"r²SCAN+rVV10": -1.7, "rev-vdW-DF2": -1.05, "optB88-vdW": -1.17, "spread": "0.65 eV (38%)"}, "vibrations": "estimated", "log10_prefactor_per_second_at_250_C": 12.2, "notes_on_the_results": {"doubts": ["By r²SCAN+rVV10 at 250 °C its product mostly falls back, so its rate rests on the assumed further step, and would be higher if that is quicker, as when its parts move apart on the metal or one of them desorbs."]}}, "log10_rate_of_the_fastest_reaction_per_site_per_second": {"r²SCAN+rVV10": [-4.3, -3.6, -4.9], "rev-vdW-DF2": [-6.2, -8.6, -10.2], "optB88-vdW": [-4.9, -7.5, -9.3], "spread": [1.9, 5.0, 5.3]}}, "SiO₂": "It wasn't calculated, since this layer isn't shown to stay at any of these temperatures, by any of the methods."}, "comparison": {"about": "These are calculated steps on ideal slabs, and no forecast of whether or where a film grows, even where the methods agree. A rule that we built on such steps called 22 of 50 published cases of selective deposition rightly (44%), where always saying “no selectivity” gets 25. What follows comes from the same states as the rates above. The precursor's uptake is how often an empty site gains it for at least a second. Where the bound molecule stays that long, every collision is assumed to count, less any that a calculated saddle before that state turns back. Otherwise it's the collisions times the chance of its likeliest reaction that leaves its central atom there. It has a range where a product can fall back or carry that atom off, or where the whole molecule, if it ignored its neighbours, would fill most sites but leaves within a second, as the further step that uses that state up takes a second or no time. Where r²SCAN+rVV10 has a by-product leave within that second, its calculated exit is the further step, and gives no range. By our own criterion the inhibitor stays where a lone molecule takes the layer's form within 100 s at 100 Pa, and then can't return to the gas within a second. A form that loses an H to a metal, or an acidic one to a bare metallic nitride's N or a metal's adsorbed O (whose hop to the metal is assumed), stays instead unless it's over 0.2 eV uphill in free energy, with that H adsorbed or gone as H₂ at 0.1 Pa, and always where we lack the H's energy. The layer is then taken to be complete, unless heat removes one of its molecules, or takes one over the top of a scission on a metal (other than a β hydrogen's), within a second, which may only thin it, and the precursor then has no rate. Nor has it where a form that wouldn't last crosses such a top, or loses one of two fragments other than H, sooner than it returns to the gas. Otherwise, where no form stays the surface is taken to be clean, though a few molecules may still break there, and where only another form does, whose layer wasn't calculated, the precursor has no rate. A layer is full by our own cut-off on what a further molecule gains, and a missing molecule's site is as it was before the inhibitor came. Further bonds, cross-links and reactions of a molecule's leftover ligands are left out, and only a few sorts of loss were searched. A form that has given off a by-product is assumed not to return, though on a hydroxylated oxide it might, by taking a neighbouring OH's proton.", "the_inhibitor's_fate": {"Ru(0001)": {"note": "These leave out its decomposition, which has no calculated rate.", "r²SCAN+rVV10": ["stays unless it decomposes", "stays unless it decomposes", "stays unless it decomposes"], "rev-vdW-DF2": ["stays unless it decomposes", "stays unless it decomposes", "stays but may not fill its layer"], "optB88-vdW": ["stays unless it decomposes", "stays unless it decomposes", "stays but may not fill its layer"]}, "SiO₂": {"r²SCAN+rVV10": ["reacts too slowly to stay", "doesn't stay", "doesn't stay"], "rev-vdW-DF2": ["reacts too slowly to stay", "doesn't stay", "doesn't stay"], "optB88-vdW": ["reacts too slowly to stay", "doesn't stay", "doesn't stay"], "HSE06-D3(BJ)": ["reacts too slowly to stay", "doesn't stay", "doesn't stay"], "ωB97M-V": ["reacts too slowly to stay", "reacts too slowly to stay", "doesn't stay"]}}, "log10_of_the_precursor's_uptake_on_Ru(0001)_over_that_on_SiO₂": {"without the inhibitor": {"r²SCAN+rVV10": [5.9, 6.3, 6.6], "rev-vdW-DF2": [6.8, 7.0, 7.2], "optB88-vdW": ["0.0 to 3.0", 3.4, 4.1], "spread": [6.8, 3.6, 3.1]}}, "at_250_C": {"the inhibitor": "By r²SCAN+rVV10, on Ru(0001) the inhibitor stays unless it decomposes, and on SiO₂ it doesn't stay. On Ru(0001) no rate is given for the layer's loss by heat or H₂. On SiO₂ the inhibitor would react in about 10^3.6 s, so a longer dose or a slightly lower barrier would leave some of it. The film's own surface is like Ru(0001), so in this model further doses of the inhibitor would fare on the film as they do there.", "without the inhibitor": "By r²SCAN+rVV10, on Ru(0001) the precursor binds by 4.3 eV and stays, and is assumed to be taken up at every collision, which is an upper limit, as any barrier on its way in is left out. On Ru(0001) its bound state already has a bond far longer than in the gas, and so is partly reacted. On SiO₂ the precursor is taken up by reacting (O–H* + Ru(acac)₂(CO)₂ → O–Ru(acac)(CO)₂* + Hacac), at very roughly 10^-2 s⁻¹. On SiO₂ the top is approximate, so the rate is rough. On SiO₂ part of that reaction's way has no calculated top, so the rate may be too high. Its calculated uptake is at least tenfold faster on Ru(0001) by all 3 methods. It's over 1 s⁻¹ on both by optB88-vdW."}}, "run_times": {"about": "Measured hours of all the calculations that this pair draws on, most of which other records share. A card is a GPU.", "programs": ["dft", "dft", "PET-MAD-S 1.6.0", "dft-python", "simple-dftd3 1.7"], "r²SCAN+rVV10": {"core_hours": 3583.92, "card_hours": 0.21}, "rev-vdW-DF2": {"core_hours": 325.49}, "optB88-vdW": {"core_hours": 366.88}, "HSE06-D3(BJ)": {"core_hours": 26.69, "card_hours": 0.06}, "ωB97M-V": {"core_hours": 245.97, "card_hours": 0.12}, "searches, and other runs": {"core_hours": 853.29, "card_hours": 0.32}}}